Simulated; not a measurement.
{"material": "amorphous Ba₀.₇Si₀.₃O₁.₃ on GaN", "family": "amorphous insulators on GaN and silicon carbide", "design": {"channel": "GaN", "host": "Ba", "guest": "Si", "share": 0.3, "nitrogen": 0}, "what": "one periodic stack of amorphous Ba₀.₇Si₀.₃O₁.₃ and GaN(0001), with two interfaces", "formula": "Ba31Ga120H18N120O66Si13", "method": "Quenched from the melt with the learned potential PET-MAD, and partly relaxed in r²SCAN with the channel's inner planes held. The barriers use this stack's line-up, HSE06 edges for the channel, and dielectric-dependent PBE0 edges for the vibrating glass. The channel is two mirrored halves, whose backs are capped with hydrogen and face each other across a gap.", "check_against_measurements": {"summary": "Barriers for holes were compared with 18 photoemission values from three groups, mostly of simple oxides on GaN. A change of insulator within one group's values was 0.63 eV off, against 1.03 eV for predicting no change, but among the metal oxides alone it was hardly better than predicting no change. Barriers for electrons failed the same check (1.6 eV off, no better than no change), and oxynitrides, the interface's own dipole and the other properties are unchecked.", "properties": {"barrier for holes": {"bar": "missed, with an error in a change of 0.63 eV, where 0.5 was allowed and predicting no change gives 1.03", "least_change_taken_as_resolved": "0.65 eV"}}, "failed": {"barrier for electrons": "an error in a change of 1.63 eV, against a bar of 0.50 and 1.60 for predicting no change"}}, "known_limit": "Against 12 measured cases on GaN and SiC, ten of this method's conduction edges were within about 0.8 eV, as often high as low. MgO's was about 3 eV too low, and that of an oxide of Al and Ti 1.5 eV too high. So a change in the barrier for electrons between insulators was no better than predicting none.", "caveats": ["By our own rule, a cell is partly crystallised if its cations' strongest Bragg peak is over half a perfect crystal's. Glassy ones have 0.15 to 0.4 of it, and some lie between.", "The hybrid's gaps of these glasses can miss those of real films by about 2 eV either way. Silica's is 9.9 eV against a measured 8.9 (Afanas'ev and Stesmans, 2000), and MgO's barriers on GaN are 2.3 eV for holes and 0.1 for electrons, against a measured 1.2 and 2.8 (Supardan and colleagues, 2019)."], "quench_ps": 13.8, "partly_crystallised": false, "strongest_bragg_peak_of_the_cations": 0.225, "barriers_ev": {"electrons": 1.537, "holes": 0.79}, "r2scan_gap_at_one_k_point_ev": 2.145, "largest_force_left_ev_angstrom": 0.116, "structure_from_learned_potential": {"lattice_angstrom": [[9.567, 5.524, 0.0], [-9.567, 5.524, 0.0], [0.0, 0.0, 51.157]], "sites_fractional": [["Ga", 0.9957, 0.4985, 0.547], ["Ga", 0.1647, 0.8276, 0.5486], ["Ga", 0.0032, 0.0024, 0.5516], ["Ga", 0.1646, 0.338, 0.5519], ["Ga", 0.3373, 0.6729, 0.5496], ["Ga", 0.3402, 0.1722, 0.5508], ["Ga", 0.4978, 0.5021, 0.5528], ["Ga", 0.6696, 0.8512, 0.5434], ["Ga", 0.5173, 0.9977, 0.5469], ["Ga", 0.6673, 0.3307, 0.5485], ["Ga", 0.8322, 0.6681, 0.5479], ["Ga", 0.814, 0.1492, 0.5439], ["N", 0.1662, 0.6634, 0.5356], ["N", 0.3395, 0.9975, 0.5391], ["N", 0.1687, 0.1697, 0.5385], ["N", 0.3324, 0.5016, 0.5377], ["N", 0.4968, 0.8292, 0.5326], ["N", 0.5032, 0.34, 0.537], ["N", 0.6659, 0.6743, 0.5381], ["N", 0.8459, 0.0021, 0.5336], ["N", 0.6623, 0.1688, 0.5325], ["N", 0.8305, 0.5015, 0.5352], ["N", 0.002, 0.837, 0.5368], ["N", 0.9898, 0.3252, 0.5375], ["Ga", 0.1674, 0.6667, 0.4977], ["Ga", 0.3344, 0.0002, 0.4989], ["Ga", 0.1667, 0.1673, 0.4994], ["Ga", 0.3338, 0.5002, 0.4991], ["Ga", 0.4981, 0.8323, 0.4958], ["Ga", 0.5003, 0.3346, 0.4988], ["Ga", 0.6655, 0.6657, 0.4984], ["Ga", 0.8364, 0.0003, 0.4961], ["Ga", 0.6656, 0.1675, 0.4957], ["Ga", 0.8326, 0.4996, 0.4975], ["Ga", 0.0002, 0.8346, 0.4982], ["Ga", 0.0002, 0.3329, 0.4982], ["N", 0.0, 0.5, 0.4852], ["N", 0.1667, 0.8333, 0.4852], ["N", 0.0, 0.0, 0.4852], ["N", 0.1667, 0.3333, 0.4852], ["N", 0.3333, 0.6667, 0.4852], ["N", 0.3333, 0.1667, 0.4852], ["N", 0.5, 0.5, 0.4852], ["N", 0.6667, 0.8333, 0.4852], ["N", 0.5, 0.0, 0.4852], ["N", 0.6667, 0.3333, 0.4852], ["N", 0.8333, 0.6667, 0.4852], ["N", 0.8333, 0.1667, 0.4852], ["Ga", 0.0, 0.5, 0.4469], ["Ga", 0.1667, 0.8333, 0.4469], ["Ga", 0.0, 0.0, 0.4469], ["Ga", 0.1667, 0.3333, 0.4469], ["Ga", 0.3333, 0.6667, 0.4469], ["Ga", 0.3333, 0.1667, 0.4469], ["Ga", 0.5, 0.5, 0.4469], ["Ga", 0.6667, 0.8333, 0.4469], ["Ga", 0.5, 0.0, 0.4469], ["Ga", 0.6667, 0.3333, 0.4469], ["Ga", 0.8333, 0.6667, 0.4469], ["Ga", 0.8333, 0.1667, 0.4469], ["N", 0.1667, 0.6667, 0.4344], ["N", 0.3333, 1.0, 0.4344], ["N", 0.1667, 0.1667, 0.4344], ["N", 0.3333, 0.5, 0.4344], ["N", 0.5, 0.8333, 0.4344], ["N", 0.5, 0.3333, 0.4344], ["N", 0.6667, 0.6667, 0.4344], ["N", 0.8333, 1.0, 0.4344], ["N", 0.6667, 0.1667, 0.4344], ["N", 0.8333, 0.5, 0.4344], ["N", 0.0, 0.8333, 0.4344], ["N", 1.0, 0.3333, 0.4344], ["Ga", 0.1667, 0.6667, 0.3962], ["Ga", 0.3333, 1.0, 0.3962], ["Ga", 0.1667, 0.1667, 0.3962], ["Ga", 0.3333, 0.5, 0.3962], ["Ga", 0.5, 0.8333, 0.3962], ["Ga", 0.5, 0.3333, 0.3962], ["Ga", 0.6667, 0.6667, 0.3962], ["Ga", 0.8333, 1.0, 0.3962], ["Ga", 0.6667, 0.1667, 0.3962], ["Ga", 0.8333, 0.5, 0.3962], ["Ga", 0.0, 0.8333, 0.3962], ["Ga", 1.0, 0.3333, 0.3962], ["N", 0.0, 0.5, 0.3836], ["N", 0.1667, 0.8333, 0.3836], ["N", 0.0, 0.0, 0.3836], ["N", 0.1667, 0.3333, 0.3836], ["N", 0.3333, 0.6667, 0.3836], ["N", 0.3333, 0.1667, 0.3836], ["N", 0.5, 0.5, 0.3836], ["N", 0.6667, 0.8333, 0.3836], ["N", 0.5, 0.0, 0.3836], ["N", 0.6667, 0.3333, 0.3836], ["N", 0.8333, 0.6667, 0.3836], ["N", 0.8333, 0.1667, 0.3836], ["Ga", 0.0, 0.5, 0.3454], ["Ga", 0.1667, 0.8333, 0.3454], ["Ga", 0.0, 0.0, 0.3454], ["Ga", 0.1667, 0.3333, 0.3454], ["Ga", 0.3333, 0.6667, 0.3454], ["Ga", 0.3333, 0.1667, 0.3454], ["Ga", 0.5, 0.5, 0.3454], ["Ga", 0.6667, 0.8333, 0.3454], ["Ga", 0.5, 0.0, 0.3454], ["Ga", 0.6667, 0.3333, 0.3454], ["Ga", 0.8333, 0.6667, 0.3454], ["Ga", 0.8333, 0.1667, 0.3454], ["N", 0.1667, 0.6667, 0.3329], ["N", 0.3333, 1.0, 0.3329], ["N", 0.1667, 0.1667, 0.3329], ["N", 0.3333, 0.5, 0.3329], ["N", 0.5, 0.8333, 0.3329], ["N", 0.5, 0.3333, 0.3329], ["N", 0.6667, 0.6667, 0.3329], ["N", 0.8333, 1.0, 0.3329], ["N", 0.6667, 0.1667, 0.3329], ["N", 0.8333, 0.5, 0.3329], ["N", 0.0, 0.8333, 0.3329], ["N", 1.0, 0.3333, 0.3329], ["H", 0.3333, 1.0, 0.3129], ["H", 0.1667, 0.1667, 0.3129], ["H", 0.3333, 0.5, 0.3129], ["H", 0.5, 0.8333, 0.3129], ["H", 0.6667, 0.6667, 0.3129], ["H", 0.6667, 0.1667, 0.3129], ["H", 0.8333, 0.5, 0.3129], ["H", 0.0, 0.8333, 0.3129], ["H", 1.0, 0.3333, 0.3129], ["Ga", 0.9991, 0.4927, 0.995], ["Ga", 0.1669, 0.8305, 0.9993], ["Ga", 0.0027, 0.9982, 0.9966], ["Ga", 0.19, 0.3311, 0.9986], ["Ga", 0.3345, 0.6696, 0.0003], ["Ga", 0.3507, 0.1737, 0.002], ["Ga", 0.52, 0.5075, 0.0019], ["Ga", 0.6696, 0.8399, 0.0009], ["Ga", 0.4995, 0.0086, 0.0007], ["Ga", 0.6435, 0.3215, 0.0032], ["Ga", 0.811, 0.6463, 0.9993], ["Ga", 0.8339, 0.1666, 0.0017], ["N", 0.1617, 0.6604, 0.0112], ["N", 0.3298, 0.9955, 0.0135], ["N", 0.1721, 0.1586, 0.0124], ["N", 0.3458, 0.508, 0.0114], ["N", 0.5005, 0.8387, 0.0124], ["N", 0.4968, 0.3417, 0.0173], ["N", 0.6711, 0.6803, 0.0148], ["N", 0.8396, 0.0025, 0.0124], ["N", 0.6674, 0.1666, 0.014], ["N", 0.8286, 0.4877, 0.0109], ["N", 0.9918, 0.8214, 0.009], ["N", 0.0112, 0.3321, 0.0097], ["Ga", 0.1652, 0.6654, 0.0499], ["Ga", 0.3327, 0.9991, 0.0513], ["Ga", 0.1667, 0.1652, 0.0503], ["Ga", 0.335, 0.5009, 0.0503], ["Ga", 0.5002, 0.8339, 0.0506], ["Ga", 0.4993, 0.3342, 0.0535], ["Ga", 0.6675, 0.6686, 0.0519], ["Ga", 0.8349, 1.0, 0.0505], ["Ga", 0.6666, 0.1661, 0.0517], ["Ga", 0.8342, 0.4989, 0.0499], ["Ga", 0.9986, 0.8321, 0.0492], ["Ga", 0.0026, 0.3344, 0.0494], ["N", 0.0, 0.5, 0.0633], ["N", 0.1667, 0.8333, 0.0633], ["N", 0.0, 0.0, 0.0633], ["N", 0.1667, 0.3333, 0.0633], ["N", 0.3333, 0.6667, 0.0633], ["N", 0.3333, 0.1667, 0.0633], ["N", 0.5, 0.5, 0.0633], ["N", 0.6667, 0.8333, 0.0633], ["N", 0.5, 0.0, 0.0633], ["N", 0.6667, 0.3333, 0.0633], ["N", 0.8333, 0.6667, 0.0633], ["N", 0.8333, 0.1667, 0.0633], ["Ga", 0.0, 0.5, 0.1015], ["Ga", 0.1667, 0.8333, 0.1015], ["Ga", 0.0, 0.0, 0.1015], ["Ga", 0.1667, 0.3333, 0.1015], ["Ga", 0.3333, 0.6667, 0.1015], ["Ga", 0.3333, 0.1667, 0.1015], ["Ga", 0.5, 0.5, 0.1015], ["Ga", 0.6667, 0.8333, 0.1015], ["Ga", 0.5, 0.0, 0.1015], ["Ga", 0.6667, 0.3333, 0.1015], ["Ga", 0.8333, 0.6667, 0.1015], ["Ga", 0.8333, 0.1667, 0.1015], ["N", 0.1667, 0.6667, 0.1141], ["N", 0.3333, 1.0, 0.1141], ["N", 0.1667, 0.1667, 0.1141], ["N", 0.3333, 0.5, 0.1141], ["N", 0.5, 0.8333, 0.1141], ["N", 0.5, 0.3333, 0.1141], ["N", 0.6667, 0.6667, 0.1141], ["N", 0.8333, 1.0, 0.1141], ["N", 0.6667, 0.1667, 0.1141], ["N", 0.8333, 0.5, 0.1141], ["N", 0.0, 0.8333, 0.1141], ["N", 1.0, 0.3333, 0.1141], ["Ga", 0.1667, 0.6667, 0.1523], ["Ga", 0.3333, 1.0, 0.1523], ["Ga", 0.1667, 0.1667, 0.1523], ["Ga", 0.3333, 0.5, 0.1523], ["Ga", 0.5, 0.8333, 0.1523], ["Ga", 0.5, 0.3333, 0.1523], ["Ga", 0.6667, 0.6667, 0.1523], ["Ga", 0.8333, 1.0, 0.1523], ["Ga", 0.6667, 0.1667, 0.1523], ["Ga", 0.8333, 0.5, 0.1523], ["Ga", 0.0, 0.8333, 0.1523], ["Ga", 1.0, 0.3333, 0.1523], ["N", 0.0, 0.5, 0.1648], ["N", 0.1667, 0.8333, 0.1648], ["N", 0.0, 0.0, 0.1648], ["N", 0.1667, 0.3333, 0.1648], ["N", 0.3333, 0.6667, 0.1648], ["N", 0.3333, 0.1667, 0.1648], ["N", 0.5, 0.5, 0.1648], ["N", 0.6667, 0.8333, 0.1648], ["N", 0.5, 0.0, 0.1648], ["N", 0.6667, 0.3333, 0.1648], ["N", 0.8333, 0.6667, 0.1648], ["N", 0.8333, 0.1667, 0.1648], ["Ga", 0.0, 0.5, 0.2031], ["Ga", 0.1667, 0.8333, 0.2031], ["Ga", 0.0, 0.0, 0.2031], ["Ga", 0.1667, 0.3333, 0.2031], ["Ga", 0.3333, 0.6667, 0.2031], ["Ga", 0.3333, 0.1667, 0.2031], ["Ga", 0.5, 0.5, 0.2031], ["Ga", 0.6667, 0.8333, 0.2031], ["Ga", 0.5, 0.0, 0.2031], ["Ga", 0.6667, 0.3333, 0.2031], ["Ga", 0.8333, 0.6667, 0.2031], ["Ga", 0.8333, 0.1667, 0.2031], ["N", 0.1667, 0.6667, 0.2156], ["N", 0.3333, 1.0, 0.2156], ["N", 0.1667, 0.1667, 0.2156], ["N", 0.3333, 0.5, 0.2156], ["N", 0.5, 0.8333, 0.2156], ["N", 0.5, 0.3333, 0.2156], ["N", 0.6667, 0.6667, 0.2156], ["N", 0.8333, 1.0, 0.2156], ["N", 0.6667, 0.1667, 0.2156], ["N", 0.8333, 0.5, 0.2156], ["N", 0.0, 0.8333, 0.2156], ["N", 1.0, 0.3333, 0.2156], ["H", 0.3333, 1.0, 0.2355], ["H", 0.1667, 0.1667, 0.2355], ["H", 0.3333, 0.5, 0.2355], ["H", 0.5, 0.8333, 0.2355], ["H", 0.6667, 0.6667, 0.2355], ["H", 0.6667, 0.1667, 0.2355], ["H", 0.8333, 0.5, 0.2355], ["H", 0.0, 0.8333, 0.2355], ["H", 1.0, 0.3333, 0.2355], ["O", 0.1242, 0.4237, 0.8095], ["O", 0.2894, 0.973, 0.7362], ["Ba", 0.2498, 0.7008, 0.7827], ["Ba", 0.596, 0.1327, 0.7921], ["O", 0.319, 0.8405, 0.6592], ["Ba", 0.1151, 0.5801, 0.911], ["O", 0.6896, 0.0125, 0.9219], ["Si", 0.5573, 0.7311, 0.7697], ["O", 0.7369, 0.2358, 0.7463], ["O", 0.5727, 0.3492, 0.8137], ["Si", 0.9924, 0.0033, 0.6196], ["Ba", 0.5536, 0.6072, 0.6937], ["O", 0.4137, 0.5841, 0.7764], ["O", 0.6888, 0.2918, 0.5821], ["O", 0.9221, 0.4658, 0.7949], ["O", 0.978, 0.4729, 0.9594], ["O", 0.3784, 0.7429, 0.583], ["O", 0.5103, 0.5168, 0.5887], ["O", 0.1367, 0.0057, 0.6278], ["Ba", 0.8957, 0.8503, 0.7271], ["O", 0.5828, 0.9994, 0.6442], ["O", 0.6413, 0.6208, 0.8961], ["O", 0.777, 0.1388, 0.9663], ["O", 0.0534, 0.8452, 0.7681], ["O", 0.0828, 0.1118, 0.8259], ["Ba", 0.7867, 0.3987, 0.6987], ["O", 0.8789, 0.7064, 0.8297], ["Ba", 0.861, 0.0712, 0.6733], ["Ba", 0.9216, 0.0138, 0.7869], ["Ba", 0.872, 0.4915, 0.847], ["O", 0.261, 0.3259, 0.9661], ["O", 0.23, 0.8646, 0.9639], ["O", 0.8429, 0.6539, 0.5844], ["Ba", 0.1483, 0.9284, 0.8308], ["O", 0.0, 0.3142, 0.7641], ["O", 0.8593, 0.8783, 0.6355], ["O", 0.2083, 0.6715, 0.8333], ["Ba", 0.879, 0.2494, 0.6031], ["Ba", 0.3133, 0.326, 0.8011], ["Si", 0.6653, 0.9912, 0.9526], ["O", 0.9922, 0.519, 0.5832], ["Si", 0.8772, 0.2284, 0.7402], ["Ba", 0.014, 0.7952, 0.6623], ["O", 0.859, 0.2032, 0.8074], ["Ba", 0.927, 0.1501, 0.8542], ["Ba", 0.7133, 0.3536, 0.944], ["O", 0.5876, 0.146, 0.6873], ["O", 0.4601, 0.7154, 0.6418], ["Ba", 0.4521, 0.5505, 0.939], ["Si", 0.5365, 0.2783, 0.8429], ["Ba", 0.2799, 0.3188, 0.8781], ["Si", 0.6363, 0.472, 0.8937], ["Si", 0.4674, 0.8432, 0.6591], ["Si", 0.3473, 0.8332, 0.9511], ["Ba", 0.8087, 0.6112, 0.7851], ["Ba", 0.2827, 0.2903, 0.6171], ["Ba", 0.634, 0.78, 0.6044], ["O", 0.3338, 0.5115, 0.842], ["Ba", 0.3575, 0.9816, 0.6082], ["O", 0.1518, 0.3646, 0.587], ["Ba", 0.1742, 0.2655, 0.7231], ["O", 0.3807, 0.3517, 0.695], ["O", 0.6855, 0.7603, 0.7901], ["O", 0.4948, 0.2025, 0.9765], ["Si", 0.6082, 0.1542, 0.6555], ["O", 0.3359, 0.6918, 0.9635], ["O", 0.355, 0.1789, 0.5859], ["O", 0.9599, 0.9946, 0.5876], ["O", 0.7134, 0.9168, 0.8672], ["Si", 0.9696, 0.3508, 0.7942], ["O", 0.8485, 0.0692, 0.7399], ["Ba", 0.5388, 0.9666, 0.7269], ["O", 0.5189, 0.8585, 0.774], ["O", 0.3719, 0.1765, 0.8477], ["O", 0.5452, 0.8461, 0.6863], ["O", 0.0763, 0.4357, 0.861], ["O", 0.9509, 0.3037, 0.7128], ["O", 0.7689, 0.272, 0.649], ["O", 0.0714, 0.106, 0.902], ["O", 0.6568, 0.5309, 0.9743], ["O", 0.6726, 0.0028, 0.5702], ["O", 0.7874, 0.4833, 0.8992], ["Si", 0.9827, 0.6539, 0.5949], ["O", 0.1254, 0.7929, 0.5848], ["Ba", 0.5401, 0.9769, 0.8807], ["Ba", 0.6331, 0.6896, 0.8421], ["O", 0.495, 0.1891, 0.6424], ["O", 0.0471, 0.0302, 0.6947], ["O", 0.5055, 0.9657, 0.9619], ["O", 0.6295, 0.2044, 0.8489], ["O", 0.0063, 0.1502, 0.6307], ["Ba", 0.6553, 0.4253, 0.6139], ["Ba", 0.249, 0.0995, 0.9385], ["Ba", 0.0318, 0.2472, 0.9402], ["O", 0.5922, 0.4211, 0.8625], ["O", 0.0172, 0.0162, 0.9613], ["O", 0.977, 0.628, 0.6259], ["O", 0.5123, 0.3572, 0.9127], ["O", 0.3078, 0.9857, 0.7886], ["Ba", 0.8324, 0.8809, 0.9099], ["O", 0.3424, 0.8337, 0.92], ["Si", 0.2142, 0.9837, 0.7629], ["O", 0.81, 0.6433, 0.6961], ["Ba", 0.2202, 0.5928, 0.616], ["Si", 0.192, 0.5185, 0.838], ["Ba", 0.3226, 0.1072, 0.6859], ["O", 0.6697, 0.8551, 0.9637], ["O", 0.2303, 0.4519, 0.9144], ["O", 0.1906, 0.1208, 0.7631], ["O", 0.6124, 0.735, 0.7397]]}, "structure_after_r2scan": {"lattice_angstrom": [[9.567, 5.524, 0.0], [-9.567, 5.524, 0.0], [0.0, 0.0, 51.157]], "sites_fractional": [["Ga", 0.9948, 0.498, 0.5471], ["Ga", 0.1637, 0.8271, 0.5485], ["Ga", 0.0022, 0.0018, 0.5514], ["Ga", 0.1636, 0.3372, 0.5519], ["Ga", 0.3358, 0.6723, 0.5496], ["Ga", 0.3393, 0.1711, 0.5508], ["Ga", 0.4969, 0.5014, 0.5527], ["Ga", 0.6695, 0.8512, 0.5438], ["Ga", 0.5168, 0.9978, 0.5471], ["Ga", 0.6668, 0.3309, 0.5486], ["Ga", 0.8315, 0.6678, 0.5479], ["Ga", 0.8142, 0.1487, 0.5439], ["N", 0.1652, 0.663, 0.5356], ["N", 0.3387, 0.9967, 0.539], ["N", 0.1682, 0.1691, 0.5384], ["N", 0.3317, 0.5013, 0.5377], ["N", 0.4964, 0.8289, 0.5328], ["N", 0.5024, 0.3392, 0.537], ["N", 0.6653, 0.6741, 0.5381], ["N", 0.8453, 0.0015, 0.5335], ["N", 0.6623, 0.1687, 0.5326], ["N", 0.8302, 0.5015, 0.5351], ["N", 0.0012, 0.8367, 0.5366], ["N", 0.9893, 0.3251, 0.5374], ["Ga", 0.1673, 0.6666, 0.4978], ["Ga", 0.3343, 0.0001, 0.499], ["Ga", 0.1666, 0.1673, 0.4994], ["Ga", 0.3336, 0.5002, 0.4992], ["Ga", 0.4981, 0.8323, 0.496], ["Ga", 0.5003, 0.3346, 0.4988], ["Ga", 0.6653, 0.6659, 0.4985], ["Ga", 0.8363, 0.0002, 0.4961], ["Ga", 0.6654, 0.1675, 0.4958], ["Ga", 0.8325, 0.4996, 0.4975], ["Ga", 0.0001, 0.8346, 0.4982], ["Ga", 1.0, 0.3328, 0.4982], ["N", 0.0, 0.5, 0.4852], ["N", 0.1667, 0.8333, 0.4852], ["N", 0.0, 0.0, 0.4852], ["N", 0.1667, 0.3333, 0.4852], ["N", 0.3333, 0.6667, 0.4852], ["N", 0.3333, 0.1667, 0.4852], ["N", 0.5, 0.5, 0.4852], ["N", 0.6667, 0.8333, 0.4852], ["N", 0.5, 0.0, 0.4852], ["N", 0.6667, 0.3333, 0.4852], ["N", 0.8333, 0.6667, 0.4852], ["N", 0.8333, 0.1667, 0.4852], ["Ga", 0.0, 0.5, 0.4469], ["Ga", 0.1667, 0.8333, 0.4469], ["Ga", 0.0, 0.0, 0.4469], ["Ga", 0.1667, 0.3333, 0.4469], ["Ga", 0.3333, 0.6667, 0.4469], ["Ga", 0.3333, 0.1667, 0.4469], ["Ga", 0.5, 0.5, 0.4469], ["Ga", 0.6667, 0.8333, 0.4469], ["Ga", 0.5, 0.0, 0.4469], ["Ga", 0.6667, 0.3333, 0.4469], ["Ga", 0.8333, 0.6667, 0.4469], ["Ga", 0.8333, 0.1667, 0.4469], ["N", 0.1667, 0.6667, 0.4344], ["N", 0.3333, 1.0, 0.4344], ["N", 0.1667, 0.1667, 0.4344], ["N", 0.3333, 0.5, 0.4344], ["N", 0.5, 0.8333, 0.4344], ["N", 0.5, 0.3333, 0.4344], ["N", 0.6667, 0.6667, 0.4344], ["N", 0.8333, 1.0, 0.4344], ["N", 0.6667, 0.1667, 0.4344], ["N", 0.8333, 0.5, 0.4344], ["N", 0.0, 0.8333, 0.4344], ["N", 1.0, 0.3333, 0.4344], ["Ga", 0.1667, 0.6667, 0.3962], ["Ga", 0.3333, 1.0, 0.3962], ["Ga", 0.1667, 0.1667, 0.3962], ["Ga", 0.3333, 0.5, 0.3962], ["Ga", 0.5, 0.8333, 0.3962], ["Ga", 0.5, 0.3333, 0.3962], ["Ga", 0.6667, 0.6667, 0.3962], ["Ga", 0.8333, 1.0, 0.3962], ["Ga", 0.6667, 0.1667, 0.3962], ["Ga", 0.8333, 0.5, 0.3962], ["Ga", 0.0, 0.8333, 0.3962], ["Ga", 1.0, 0.3333, 0.3962], ["N", 0.0, 0.5, 0.3836], ["N", 0.1667, 0.8333, 0.3836], ["N", 0.0, 0.0, 0.3836], ["N", 0.1667, 0.3333, 0.3836], ["N", 0.3333, 0.6667, 0.3836], ["N", 0.3333, 0.1667, 0.3836], ["N", 0.5, 0.5, 0.3836], ["N", 0.6667, 0.8333, 0.3836], ["N", 0.5, 0.0, 0.3836], ["N", 0.6667, 0.3333, 0.3836], ["N", 0.8333, 0.6667, 0.3836], ["N", 0.8333, 0.1667, 0.3836], ["Ga", 0.0, 0.5, 0.3454], ["Ga", 0.1667, 0.8333, 0.3454], ["Ga", 0.0, 0.0, 0.3454], ["Ga", 0.1667, 0.3333, 0.3454], ["Ga", 0.3333, 0.6667, 0.3454], ["Ga", 0.3333, 0.1667, 0.3454], ["Ga", 0.5, 0.5, 0.3454], ["Ga", 0.6667, 0.8333, 0.3454], ["Ga", 0.5, 0.0, 0.3454], ["Ga", 0.6667, 0.3333, 0.3454], ["Ga", 0.8333, 0.6667, 0.3454], ["Ga", 0.8333, 0.1667, 0.3454], ["N", 0.1667, 0.6667, 0.3329], ["N", 0.3333, 1.0, 0.3329], ["N", 0.1667, 0.1667, 0.3329], ["N", 0.3333, 0.5, 0.3329], ["N", 0.5, 0.8333, 0.3329], ["N", 0.5, 0.3333, 0.3329], ["N", 0.6667, 0.6667, 0.3329], ["N", 0.8333, 1.0, 0.3329], ["N", 0.6667, 0.1667, 0.3329], ["N", 0.8333, 0.5, 0.3329], ["N", 0.0, 0.8333, 0.3329], ["N", 1.0, 0.3333, 0.3329], ["H", 0.3333, 1.0, 0.3129], ["H", 0.1667, 0.1667, 0.3129], ["H", 0.3333, 0.5, 0.3129], ["H", 0.5, 0.8333, 0.3129], ["H", 0.6667, 0.6667, 0.3129], ["H", 0.6667, 0.1667, 0.3129], ["H", 0.8333, 0.5, 0.3129], ["H", 0.0, 0.8333, 0.3129], ["H", 1.0, 0.3333, 0.3129], ["Ga", 0.996, 0.4918, 0.995], ["Ga", 0.1646, 0.8298, 0.9995], ["Ga", 0.0008, 0.9976, 0.9966], ["Ga", 0.1863, 0.3301, 0.9983], ["Ga", 0.3321, 0.6687, 0.0001], ["Ga", 0.3497, 0.174, 0.0019], ["Ga", 0.5194, 0.5079, 0.0017], ["Ga", 0.6679, 0.8394, 0.0007], ["Ga", 0.497, 0.0059, 0.0008], ["Ga", 0.6415, 0.3212, 0.0029], ["Ga", 0.8095, 0.6463, 0.999], ["Ga", 0.8311, 0.1656, 0.0015], ["N", 0.1599, 0.6598, 0.0113], ["N", 0.3289, 0.9954, 0.0135], ["N", 0.1713, 0.1586, 0.0123], ["N", 0.3442, 0.507, 0.011], ["N", 0.4988, 0.8374, 0.0124], ["N", 0.4957, 0.342, 0.0173], ["N", 0.6701, 0.6805, 0.0148], ["N", 0.8375, 0.0021, 0.0123], ["N", 0.6647, 0.1657, 0.0138], ["N", 0.8263, 0.4873, 0.0109], ["N", 0.9903, 0.821, 0.0092], ["N", 0.0087, 0.3309, 0.0097], ["Ga", 0.1649, 0.6652, 0.0499], ["Ga", 0.3326, 0.9992, 0.0512], ["Ga", 0.1667, 0.1652, 0.0502], ["Ga", 0.335, 0.5008, 0.0501], ["Ga", 0.5, 0.8336, 0.0506], ["Ga", 0.4992, 0.3342, 0.0535], ["Ga", 0.6673, 0.6686, 0.0518], ["Ga", 0.8345, 0.9998, 0.0504], ["Ga", 0.6664, 0.1662, 0.0516], ["Ga", 0.8337, 0.4988, 0.0498], ["Ga", 0.9981, 0.8319, 0.0492], ["Ga", 0.0023, 0.3341, 0.0493], ["N", 0.0, 0.5, 0.0633], ["N", 0.1667, 0.8333, 0.0633], ["N", 0.0, 0.0, 0.0633], ["N", 0.1667, 0.3333, 0.0633], ["N", 0.3333, 0.6667, 0.0633], ["N", 0.3333, 0.1667, 0.0633], ["N", 0.5, 0.5, 0.0633], ["N", 0.6667, 0.8333, 0.0633], ["N", 0.5, 0.0, 0.0633], ["N", 0.6667, 0.3333, 0.0633], ["N", 0.8333, 0.6667, 0.0633], ["N", 0.8333, 0.1667, 0.0633], ["Ga", 0.0, 0.5, 0.1015], ["Ga", 0.1667, 0.8333, 0.1015], ["Ga", 0.0, 0.0, 0.1015], ["Ga", 0.1667, 0.3333, 0.1015], ["Ga", 0.3333, 0.6667, 0.1015], ["Ga", 0.3333, 0.1667, 0.1015], ["Ga", 0.5, 0.5, 0.1015], ["Ga", 0.6667, 0.8333, 0.1015], ["Ga", 0.5, 0.0, 0.1015], ["Ga", 0.6667, 0.3333, 0.1015], ["Ga", 0.8333, 0.6667, 0.1015], ["Ga", 0.8333, 0.1667, 0.1015], ["N", 0.1667, 0.6667, 0.1141], ["N", 0.3333, 1.0, 0.1141], ["N", 0.1667, 0.1667, 0.1141], ["N", 0.3333, 0.5, 0.1141], ["N", 0.5, 0.8333, 0.1141], ["N", 0.5, 0.3333, 0.1141], ["N", 0.6667, 0.6667, 0.1141], ["N", 0.8333, 1.0, 0.1141], ["N", 0.6667, 0.1667, 0.1141], ["N", 0.8333, 0.5, 0.1141], ["N", 0.0, 0.8333, 0.1141], ["N", 1.0, 0.3333, 0.1141], ["Ga", 0.1667, 0.6667, 0.1523], ["Ga", 0.3333, 1.0, 0.1523], ["Ga", 0.1667, 0.1667, 0.1523], ["Ga", 0.3333, 0.5, 0.1523], ["Ga", 0.5, 0.8333, 0.1523], ["Ga", 0.5, 0.3333, 0.1523], ["Ga", 0.6667, 0.6667, 0.1523], ["Ga", 0.8333, 1.0, 0.1523], ["Ga", 0.6667, 0.1667, 0.1523], ["Ga", 0.8333, 0.5, 0.1523], ["Ga", 0.0, 0.8333, 0.1523], ["Ga", 1.0, 0.3333, 0.1523], ["N", 0.0, 0.5, 0.1648], ["N", 0.1667, 0.8333, 0.1648], ["N", 0.0, 0.0, 0.1648], ["N", 0.1667, 0.3333, 0.1648], ["N", 0.3333, 0.6667, 0.1648], ["N", 0.3333, 0.1667, 0.1648], ["N", 0.5, 0.5, 0.1648], ["N", 0.6667, 0.8333, 0.1648], ["N", 0.5, 0.0, 0.1648], ["N", 0.6667, 0.3333, 0.1648], ["N", 0.8333, 0.6667, 0.1648], ["N", 0.8333, 0.1667, 0.1648], ["Ga", 0.0, 0.5, 0.2031], ["Ga", 0.1667, 0.8333, 0.2031], ["Ga", 0.0, 0.0, 0.2031], ["Ga", 0.1667, 0.3333, 0.2031], ["Ga", 0.3333, 0.6667, 0.2031], ["Ga", 0.3333, 0.1667, 0.2031], ["Ga", 0.5, 0.5, 0.2031], ["Ga", 0.6667, 0.8333, 0.2031], ["Ga", 0.5, 0.0, 0.2031], ["Ga", 0.6667, 0.3333, 0.2031], ["Ga", 0.8333, 0.6667, 0.2031], ["Ga", 0.8333, 0.1667, 0.2031], ["N", 0.1667, 0.6667, 0.2156], ["N", 0.3333, 1.0, 0.2156], ["N", 0.1667, 0.1667, 0.2156], ["N", 0.3333, 0.5, 0.2156], ["N", 0.5, 0.8333, 0.2156], ["N", 0.5, 0.3333, 0.2156], ["N", 0.6667, 0.6667, 0.2156], ["N", 0.8333, 1.0, 0.2156], ["N", 0.6667, 0.1667, 0.2156], ["N", 0.8333, 0.5, 0.2156], ["N", 0.0, 0.8333, 0.2156], ["N", 1.0, 0.3333, 0.2156], ["H", 0.3333, 1.0, 0.2355], ["H", 0.1667, 0.1667, 0.2355], ["H", 0.3333, 0.5, 0.2355], ["H", 0.5, 0.8333, 0.2355], ["H", 0.6667, 0.6667, 0.2355], ["H", 0.6667, 0.1667, 0.2355], ["H", 0.8333, 0.5, 0.2355], ["H", 0.0, 0.8333, 0.2355], ["H", 1.0, 0.3333, 0.2355], ["O", 0.1197, 0.4256, 0.8104], ["O", 0.2786, 0.9736, 0.7374], ["Ba", 0.2429, 0.7006, 0.7847], ["Ba", 0.5809, 0.1232, 0.7935], ["O", 0.3136, 0.8386, 0.6604], ["Ba", 0.1081, 0.576, 0.9115], ["O", 0.6771, 0.0077, 0.9217], ["Si", 0.5508, 0.7327, 0.7712], ["O", 0.7283, 0.2341, 0.7472], ["O", 0.5518, 0.3292, 0.815], ["Si", 0.9845, 0.0001, 0.6194], ["Ba", 0.5377, 0.6, 0.6951], ["O", 0.4105, 0.5859, 0.7791], ["O", 0.687, 0.2949, 0.5823], ["O", 0.932, 0.481, 0.7936], ["O", 0.9721, 0.4703, 0.9595], ["O", 0.3733, 0.7388, 0.5832], ["O", 0.5082, 0.5144, 0.5886], ["O", 0.1272, 0.0006, 0.628], ["Ba", 0.8784, 0.8459, 0.7284], ["O", 0.575, 0.994, 0.6443], ["O", 0.6264, 0.6111, 0.8961], ["O", 0.7707, 0.1345, 0.9662], ["O", 0.0399, 0.8434, 0.7687], ["O", 0.0725, 0.1138, 0.8272], ["Ba", 0.7712, 0.3915, 0.7004], ["O", 0.867, 0.6952, 0.8311], ["Ba", 0.8502, 0.0667, 0.6733], ["Ba", 0.9138, 0.0213, 0.7881], ["Ba", 0.8526, 0.4737, 0.8472], ["O", 0.251, 0.3219, 0.9655], ["O", 0.2231, 0.8622, 0.964], ["O", 0.8395, 0.6511, 0.5842], ["Ba", 0.1332, 0.924, 0.8322], ["O", 0.9908, 0.3069, 0.7655], ["O", 0.8494, 0.8744, 0.6346], ["O", 0.2185, 0.6759, 0.8347], ["Ba", 0.8716, 0.2447, 0.6032], ["Ba", 0.3038, 0.323, 0.8024], ["Si", 0.6572, 0.9878, 0.9525], ["O", 0.9903, 0.5181, 0.5832], ["Si", 0.8693, 0.2279, 0.7411], ["Ba", 0.998, 0.7906, 0.663], ["O", 0.8496, 0.2161, 0.8094], ["Ba", 0.9142, 0.1483, 0.8562], ["Ba", 0.708, 0.3515, 0.9438], ["O", 0.5807, 0.1375, 0.6876], ["O", 0.4498, 0.71, 0.6425], ["Ba", 0.4431, 0.5438, 0.939], ["Si", 0.52, 0.2628, 0.8445], ["Ba", 0.2681, 0.3073, 0.8784], ["Si", 0.6209, 0.4621, 0.8939], ["Si", 0.4608, 0.8394, 0.6599], ["Si", 0.3398, 0.8306, 0.9512], ["Ba", 0.808, 0.6163, 0.7858], ["Ba", 0.276, 0.284, 0.6172], ["Ba", 0.6219, 0.7765, 0.6047], ["O", 0.3241, 0.5005, 0.8433], ["Ba", 0.3442, 0.9757, 0.6099], ["O", 0.1485, 0.3611, 0.5868], ["Ba", 0.1604, 0.253, 0.724], ["O", 0.3699, 0.3416, 0.6961], ["O", 0.6856, 0.7647, 0.7899], ["O", 0.4925, 0.2061, 0.976], ["Si", 0.6018, 0.1493, 0.656], ["O", 0.3299, 0.6896, 0.9634], ["O", 0.351, 0.1749, 0.5859], ["O", 0.9579, 0.9958, 0.5872], ["O", 0.7021, 0.9088, 0.8671], ["Si", 0.966, 0.3565, 0.795], ["O", 0.84, 0.0685, 0.7397], ["Ba", 0.5332, 0.96, 0.728], ["O", 0.5134, 0.8602, 0.776], ["O", 0.3576, 0.1565, 0.8505], ["O", 0.541, 0.843, 0.6867], ["O", 0.0674, 0.4379, 0.8617], ["O", 0.945, 0.3072, 0.714], ["O", 0.763, 0.2653, 0.6495], ["O", 0.0536, 0.0998, 0.9014], ["O", 0.6561, 0.5325, 0.974], ["O", 0.672, 0.0021, 0.5702], ["O", 0.7723, 0.4729, 0.8987], ["Si", 0.9796, 0.6525, 0.5949], ["O", 0.1213, 0.791, 0.5844], ["Ba", 0.5219, 0.9632, 0.8801], ["Ba", 0.6204, 0.6808, 0.8424], ["O", 0.4902, 0.1867, 0.643], ["O", 0.0331, 0.0194, 0.6952], ["O", 0.4982, 0.9632, 0.9619], ["O", 0.6189, 0.1951, 0.8506], ["O", 0.9985, 0.1466, 0.6308], ["Ba", 0.653, 0.4258, 0.6147], ["Ba", 0.2452, 0.1002, 0.939], ["Ba", 0.0218, 0.2413, 0.9396], ["O", 0.5736, 0.409, 0.863], ["O", 0.0125, 0.0136, 0.9614], ["O", 0.9748, 0.6288, 0.6258], ["O", 0.4986, 0.3481, 0.9133], ["O", 0.2933, 0.9791, 0.7898], ["Ba", 0.8179, 0.8726, 0.9102], ["O", 0.3323, 0.8303, 0.92], ["Si", 0.2017, 0.9807, 0.7642], ["O", 0.7929, 0.6367, 0.6966], ["Ba", 0.213, 0.587, 0.6163], ["Si", 0.1879, 0.5177, 0.8393], ["Ba", 0.3136, 0.0961, 0.6872], ["O", 0.6631, 0.8524, 0.9635], ["O", 0.2218, 0.4456, 0.9144], ["O", 0.1783, 0.118, 0.765], ["O", 0.5949, 0.7356, 0.7403]]}, "definitions": "The barrier for holes is the channel's valence edge less the insulator's, and that for electrons is the insulator's conduction edge less the channel's. By our own rule, the glass's valence edge passes over one filled level for every 20 anions, which in oxides usually puts it 0.2 to 0.7 eV under the highest, and with nitrogen can put it further. Its conduction edge passes over up to as many empty levels that are spread over fewer than ten atoms.", "run_times": ["r²SCAN and HSE06 on the channel's crystal (4 atoms): 11 s on 16 vCPUs (Intel Xeon).", "melt, quench and vibrations of the glass with PET-MAD, 6 runs (99 atoms): 3,023 to 3,166 s each on 4 vCPUs (AMD EPYC).", "r²SCAN relaxation of the glass in the DFT code, 6 runs (99 atoms): 298 to 809 s each on 16 vCPUs (AMD EPYC, Intel Xeon).", "levels of the glass in the DFT code, once with HSE06 and twice with dielectric-dependent PBE0, 6 runs (99 atoms): 233 to 550 s each on 16 vCPUs (AMD EPYC, Intel Xeon).", "melt and quench of the insulator on the channel with PET-MAD, 10 runs (278 atoms): 773 to 8,882 s each on 16 vCPUs (AMD EPYC, Intel Xeon).", "r²SCAN relaxation of the stack in the DFT code, 10 runs (368 atoms): 432 to 838 s each on 16 vCPUs (AMD EPYC)."]}